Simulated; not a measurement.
{"formula": "Nb11W", "space_group": "Immm", "property": "electric field gradients and quadrupole couplings", "method": {"name": "r²SCAN", "program": "dft", "known_error": "In our tests on 74 crystals, 83 quadrupole couplings of various elements lay typically 10% from the measured ones, and within 25% four times in five, though small ones can be far off."}, "notes": ["Spin–orbit coupling is left out, which can move the gradients at and beside W. In our tests it moved some heavy elements' by next to nothing, and Bi's in Bi₂Se₃ by over half."], "caution": "Some of these results are doubtful; see the notes after them.", "structure": {"cell": {"a": 4.619, "b": 9.355, "c": 9.89}, "sites": [["Nb", "2a", 0, 0, 0], ["Nb", "4h", 0, 0.2515, 0.5], ["Nb", "4i", 0, 0, 0.337], ["Nb", "4j", 0.5, 0, 0.1667], ["Nb", "8l", 0, 0.2549, 0.1644], ["W", "2d", 0.5, 0, 0.5]], "relaxed_in": "r²SCAN", "starting_structure": "a guess, made by putting other elements into another crystal's structure, and relaxing or resizing it with learned potentials"}, "values": {"sites": null}, "ground_state": {"method": "r²SCAN", "program": "dft", "energy_above_hull_meV_per_atom": 5, "magnetic_order": "none"}, "notes_on_the_results": {"notes": ["The gradients are for atoms at rest. Vzz is the tensor's principal value of largest size, in 10²¹ V/m², and η its asymmetry. C_Q is the size of eQVzz/h, for ⁹³Nb, which has spin 9/2 and Q = −320 mb (Stone, IAEA, INDC(NDS)-0833, 2021). A site's number counts its element's sites in the structure's order. None is given as a value, since a gradient at Nb didn't settle.", "The gradient at Nb1 didn't settle, since its Vzz of about +1.22 changes by 0.37 on a coarser mesh of k-points.", "At Nb2, Vzz = −1.28 along b and η = 0.74, so ⁹³Nb has C_Q = 9.91 MHz and its highest NQR line at 1.58 MHz. A coarser mesh of k-points changes it by 18%.", "At Nb3, Vzz = −2.12 along a and η = 0.49, so ⁹³Nb has C_Q = 16.4 MHz and its highest NQR line at 2.67 MHz. A coarser mesh of k-points changes it by 11%.", "The gradient at Nb4 didn't settle, since its Vzz of about −1.09 changes by 0.33 on a coarser mesh of k-points.", "At Nb5, Vzz = −2.63 along its bonds to Nb and W and η = 0.08, so ⁹³Nb has C_Q = 20.3 MHz and its highest NQR line at 3.39 MHz. A coarser mesh of k-points changes it by 10%.", "By Löwdin's projections, Nb2's d orbitals hold 4.36 electrons, and dxy + dx²−y² − (dxz + dyz)/2 − dz² is +0.01, with z along the axis of Vzz; Nb3's d orbitals hold 4.31 electrons, and dxy + dx²−y² − (dxz + dyz)/2 − dz² is −0.02, with z along the axis of Vzz; Nb5's d orbitals hold 4.34 electrons, and dxy + dx²−y² − (dxz + dyz)/2 − dz² is +0.04, with z along the axis of Vzz. These counts move charge from anions to cations, so they compare only between sites with like neighbours, and to about 0.03 electron. A positive imbalance makes Vzz more positive, but uneven p orbitals, which aren't counted, often outweigh it.", "Vzz at other sites: W +0.86. Vzz at W is unsure, since it changes much with the k-points.", "At another element's site that isn't called unsure, a coarser mesh of k-points may change the gradient by up to a quarter, or by 0.04 × 10²¹ V/m² where it is small."]}, "run_times": {"this_property": ["r²SCAN single point with electric field gradients, 2 runs (12 atoms): 10 s (432 k-points) and 16 s (1,029 k-points) on 16 vCPUs (AMD EPYC).", "r²SCAN single point (12 atoms, 432 k-points): 8 s on 16 vCPUs (AMD EPYC).", "Together these used 9.1 vCPU-minutes."]}}